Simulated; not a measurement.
{"formula": "HfNBr", "space_group": "Pmmn", "property": "phonon spectrum", "method": {"name": "harmonic phonons by finite displacements in r²SCAN+rVV10", "program": "The DFT code for the forces and phonopy 4.13 for the interpolation, with our own scripts for the force constants and sums", "known_error": "In our tests of r²SCAN on insulators without moments, the highest optical frequency at Γ, without any longitudinal shift, was typically 1.3% from the measured one (91 crystals) and the entropy at 298 K 1.2% (62), with nine in ten within about 6 and 4%, but one soft polar mode was 30% too low."}, "notes": ["The force constants are from frozen waves at 10 distinct wavevectors, on a superlattice that is at least 10 Å across.", "The LO–TO splitting is from Born charges and ε∞ found by perturbation theory with r²SCAN.", "The optical frequencies at Γ are without the shift of the longitudinal modes.", "The sums over the modes are given whether or not the crystal survives to each temperature, and leave out anharmonicity and thermal expansion.", "An instability between the calculated wavevectors could be missed, as could a weak one to a uniform strain.", "The Debye temperature is that of a Debye spectrum with the same mean frequency, and can lie far from the usual one, which rests on the sound waves.", "The dispersion's lines are in the reciprocal axes of the conventional cell, and run from Γ up to the wave that doubles the primitive cell. A point with * is interpolated, which is least sure for the lowest branches, and can make a real mode imaginary. At ζ = 0 the longitudinal modes have their shift for that direction.", "Wavevectors q are in the reciprocal axes of the conventional cell.", "The values leave out spin–orbit coupling.", "The remaining notes are on the crystal's structure and ground state.", "A real form can lie above another if it is made at high pressure or temperature. DFT can also misrank two forms, as r²SCAN puts rutile above anatase, and hcp Co above bcc.", "The gap in r²SCAN+rVV10 is typically 20 to 30% too narrow, by our tests."], "caution": "Some of these results are doubtful; see the notes after them.", "values": {"has_imaginary_modes": false, "highest_frequency_cm-1": 798, "optical_frequencies_at_gamma_cm-1": [59, 59, 96, 101, 135, 136, 152, 201, 240, 400, 442, 456, 587, 633, 690], "highest_longitudinal_frequency_at_gamma_cm-1": 703, "frequencies_at_zone_boundary_cm-1": {"q = (0, 0, 1/2)": [18, 18, 27, 49, 66, 89, 106, 130, 134, 152, 215, 238, 400, 442, 456, 619, 633, 690], "q = (1/2, 0, 0)": [41, 41, 102, 102, 126, 126, 162, 162, 164, 164, 207, 207, 471, 471, 591, 591, 644, 644], "q = (1/2, 0, 1/2)": [41, 41, 101, 101, 126, 126, 156, 156, 170, 170, 206, 206, 471, 471, 591, 591, 645, 645], "q = (0, 1/2, 1/2)": [56, 56, 85, 85, 89, 89, 118, 118, 180, 180, 233, 233, 456, 456, 551, 551, 781, 781], "q = (1/2, 1/2, 1/2)": [60, 60, 125, 125, 131, 131, 167, 167, 170, 170, 245, 245, 410, 410, 494, 494, 798, 798], "q = (1/2, 1/2, 0)": [61, 61, 124, 124, 131, 131, 166, 166, 170, 170, 246, 246, 410, 410, 494, 494, 798, 798], "q = (0, 1/2, 0)": [63, 63, 84, 84, 85, 85, 118, 118, 179, 179, 234, 234, 457, 457, 551, 551, 781, 781]}, "dispersion_cm-1": {"(ζ, 0, 0)": {"ζ = 0": [0, 0, 0, 59, 59, 96, 132, 135, 136, 152, 201, 240, 442, 456, 587, 608, 633, 690], "ζ = 1/8*": [20, 36, 50, 58, 65, 112, 122, 149, 152, 153, 198, 229, 445, 461, 571, 621, 636, 687], "ζ = 1/4*": [43, 51, 53, 89, 91, 127, 139, 147, 168, 174, 197, 204, 436, 503, 535, 633, 644, 670], "ζ = 3/8*": [41, 46, 81, 107, 111, 138, 148, 156, 167, 178, 195, 206, 448, 500, 547, 636, 636, 649], "ζ = 1/2": [41, 41, 102, 102, 126, 126, 162, 162, 164, 164, 207, 207, 471, 471, 591, 591, 644, 644]}, "(0, ζ, 0)": {"ζ = 0": [0, 0, 0, 59, 61, 96, 101, 135, 136, 152, 201, 240, 400, 456, 587, 633, 690, 703], "ζ = 1/8*": [7, 38, 40, 61, 74, 95, 102, 133, 139, 159, 202, 238, 414, 454, 552, 628, 718, 724], "ζ = 1/4*": [29, 55, 64, 66, 94, 95, 107, 129, 152, 173, 209, 236, 450, 453, 502, 614, 752, 759], "ζ = 3/8*": [52, 62, 73, 77, 90, 95, 113, 124, 170, 180, 223, 236, 451, 470, 503, 589, 772, 779], "ζ = 1/2": [63, 63, 84, 84, 85, 85, 118, 118, 179, 179, 234, 234, 457, 457, 551, 551, 781, 781]}, "(0, 0, ζ)": {"ζ = 0": [0, 0, 0, 59, 59, 96, 101, 135, 136, 152, 212, 240, 400, 442, 456, 619, 633, 690], "ζ = 1/8*": [6, 7, 10, 56, 62, 94, 102, 135, 135, 152, 212, 240, 400, 442, 456, 619, 633, 690], "ζ = 1/4*": [12, 13, 19, 53, 64, 92, 104, 133, 134, 152, 214, 239, 400, 442, 456, 619, 633, 690], "ζ = 3/8*": [16, 17, 25, 50, 65, 90, 105, 131, 134, 152, 215, 239, 400, 442, 456, 619, 633, 690], "ζ = 1/2": [18, 18, 27, 49, 66, 89, 106, 130, 134, 152, 215, 238, 400, 442, 456, 619, 633, 690]}}, "density_of_states": {"bin_width_cm-1": 40, "percent_of_modes": [2, 14, 13, 15, 12, 10, 1, 0, 0, 1, 5, 4, 5, 3, 2, 3, 2, 2, 2, 5]}, "mean_frequency_cm-1": 278, "mean_frequency_by_element_cm-1": {"Hf": 154, "N": 565, "Br": 116}, "debye_temperature_of_the_mean_frequency_K": 534, "widest_gap_cm-1": 146, "branch_groups": [{"branches": 12, "range_cm-1": [0, 246], "kinetic_energy_percent": {"Br": 50, "Hf": 49}}, {"branches": 6, "range_cm-1": [392, 798], "kinetic_energy_percent": {"N": 98}}], "zero_point_energy_meV_per_atom": 51.8, "vibrational_free_energy_meV_per_atom": {"50 K": 51, "100 K": 47, "200 K": 30, "298 K": 4, "600 K": -113, "1000 K": -326}, "vibrational_entropy_J_per_K_mol_atoms": {"50 K": 4.1, "100 K": 10.8, "200 K": 21.4, "298 K": 29.0, "600 K": 44.6, "1000 K": 56.9}, "isochoric_heat_capacity_J_per_K_mol_atoms": {"50 K": 6.8, "100 K": 12.5, "200 K": 17.8, "298 K": 20.6, "600 K": 23.6, "1000 K": 24.4}, "isochoric_specific_heat_at_298_K_J_per_g_K": 0.227, "mean_on_site_force_constant_N_per_m": {"Hf": 320, "N": 281, "Br": 79}, "rms_displacement_along_one_axis_at_298_K_Å": {"Hf": 0.081, "N": 0.087, "Br": 0.133}, "rms_displacement_along_one_axis_at_0_K_Å": {"Hf": 0.029, "N": 0.05, "Br": 0.049}, "rms_displacement_by_axis_at_298_K_Å": {"Hf": {"a": 0.062, "b": 0.061, "c": 0.109}, "N": {"a": 0.067, "b": 0.062, "c": 0.12}, "Br": {"a": 0.091, "b": 0.179, "c": 0.113}}}, "structure": {"origin_choice": 2, "cell": {"a": 3.558, "b": 4.099, "c": 8.638}, "sites": [["Hf", "2a", 0.25, 0.25, 0.0998], ["N", "2b", 0.25, 0.75, 0.0354], ["Br", "2b", 0.25, 0.75, 0.6605]], "relaxed_in": "r²SCAN+rVV10", "starting_structure": "a measured one from the Crystallography Open Database"}, "ground_state": {"method": "r²SCAN+rVV10", "program": "dft", "energy_above_hull_meV_per_atom": 22, "magnetic_order": "none"}, "notes_on_the_results": {"notes": ["The zone's boundary is listed only where a wave doubles the cell. The softest mode there has 76% of its kinetic energy on Hf and 18% on Br, and moves the atoms mostly along b.", "The displacements are rough, since they rest on long waves that slide layers, chains or molecules past one another.", "The remaining notes are on the crystal's structure and ground state.", "The crystal lies 22 meV per atom above another structure of this formula, one from the Materials Project in space group R-3m."]}, "run_times": {"this_property": ["r²SCAN+rVV10 single point, 28 runs: from 13 s (6 atoms, 128 k-points) to 33 s (12 atoms, 64 k-points) on 4 vCPUs (AMD EPYC), summing to 12 min.", "r²SCAN+rVV10 single point, 10 runs (24 atoms, 32 k-points): 15 to 22 s each on 16 vCPUs (AMD EPYC), summing to 2.9 min.", "r²SCAN DFPT permittivity and Born charges with their ground state (6 atoms, 120 k-points, further k-points of its own for the field's response): 57 s on 4 vCPUs (AMD EPYC).", "phonopy, phonon spectrum and thermal properties from given force constants (6 atoms): 1 s on 4 vCPUs (AMD EPYC).", "phonopy, phonon density of states from given force constants (6 atoms): 1 s on 4 vCPUs (AMD EPYC).", "phonopy, phonon dispersion from given force constants (6 atoms): 1 s on 4 vCPUs (AMD EPYC).", "Together these used 99 vCPU-minutes."]}}